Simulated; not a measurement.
{"formula": "WRh7", "space_group": "Fm-3m", "property": "relaxed structure and formation energy", "method": {"name": "r²SCAN", "program": "dft", "known_error": "On alloys and other crystals with few anions or none in our tests, it missed measured formation enthalpies by 0.05 eV per atom and volumes by 1.5% on average. Its competing phases and elements may have used any of our builds. Put on one zero, their energies agreed within 0.13 meV per atom in nine of ten, but about one magnetic run in fifty ended in another state."}, "notes": ["A learned potential took the relaxation's first steps, and DFT finished it. No distortion of lower symmetry was looked for, except any that an order of spins or orbitals brings, so the crystal may be unstable against one.", "The values with spin–orbit coupling rest on a further run, with no atom moved. All the others leave it out.", "The hull is built from a list of measured and predicted phases of these elements, in the same method. Most of those were relaxed by a learned potential and then loosely by DFT, which in a few left the potential's cell as it was.", "In our tests the cohesive energies of 22 transition metals missed by 0.4 eV per atom on average, and a compound carries its elements' errors in proportion.", "The states at the Fermi level are averaged over about 0.1 eV.", "A label such as Rh1 counts that element's sites, in the structure's order.", "The formation energy is relative to bcc W and fcc Rh.", "Our list of phases has no other structure of this formula, so none was compared."], "values": {"formation_energy_eV_per_atom": -0.109, "energy_above_hull_meV_per_atom": 54, "cohesive_energy_eV_per_atom": 5.87, "band_gap_eV": 0.0, "states_at_fermi_level_per_eV_per_atom": 0.87, "unenhanced_sommerfeld_coefficient_mJ_per_K2_per_mol_of_atoms": 2.06, "density_g_per_cm3": 13.49, "volume_Å3_per_atom": 13.91, "magnetic_order": "none", "formation_energy_with_spin_orbit_eV_per_atom": -0.106, "band_gap_with_spin_orbit_eV": 0.0, "states_at_fermi_level_with_spin_orbit_per_eV_per_atom": 0.87, "dimensions_of_bonding": 3, "is_polar": false, "nearest_neighbours_Å": {"Rh–Rh": 2.7, "W–Rh": 2.7}, "neighbours": {"W": "12 Rh at 2.70 Å [cuboctahedron]", "Rh1": "12 Rh at 2.70 Å [cuboctahedron]", "Rh2": "2 W at 2.70 Å and 10 Rh at 2.70 Å [cuboctahedron]"}, "lowest_mixture_of_other_formulas": [{"formula": "WRh8", "space_group": "I4/mmm", "share_of_atoms": 0.75, "formation_energy_eV_per_atom": -0.15, "structure_is_from": "Alexandria"}, {"formula": "WRh5", "space_group": "Cmmm", "share_of_atoms": 0.25, "formation_energy_eV_per_atom": -0.202, "structure_is_from": "Alexandria"}], "energy_above_that_mixture_meV_per_atom": 54}, "structure": {"cell": {"a": 7.635}, "sites": [["W", "4a", 0, 0, 0], ["Rh", "4b", 0.5, 0.5, 0.5], ["Rh", "24d", 0, 0.25, 0.25]], "relaxed_in": "r²SCAN", "before_relaxation": {"source": "a calculated one from the Alexandria database", "space_group": "Fm-3m", "cell": {"a": 7.711}, "sites": [["W", "4a", 0, 0, 0], ["Rh", "4b", 0.5, 0.5, 0.5], ["Rh", "24d", 0, 0.25, 0.25]]}}, "notes_on_the_results": {"notes": ["No lower state came from starting with parallel or opposed spins."]}, "run_times": {"relaxation_and_ground_state": ["The learned potential PET-MAD, first guess at the structure, which DFT may not use (8 atoms): 17 s on 4 vCPUs (AMD EPYC).", "r²SCAN single point, 16 runs: from 4 s (8 atoms, 9×9×9 k-mesh) to 36 s (16 atoms, 256 k-points, spin-polarised, light settings) on 4 vCPUs, summing to 3.1 min.", "r²SCAN relaxation (8 atoms, 7×7×7 k-mesh, 3 steps): 8 s on 4 vCPUs (AMD EPYC).", "r²SCAN single point with band energies (8 atoms, 432 k-points, bands at 72 k-points): 24 s on 4 vCPUs (AMD EPYC 7R43).", "r²SCAN single point with density of states (8 atoms, 6×6×6 k-mesh, 12×12×12 k-mesh for the density of states): 6 s on 4 vCPUs (AMD EPYC 9R14).", "r²SCAN+SOC single point with density of states (8 atoms, 6×6×6 k-mesh, 12×12×12 k-mesh for the density of states): 22 s on 4 vCPUs (Intel Xeon 6975P-C).", "Together these used 18 vCPU-minutes."]}}